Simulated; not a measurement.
{"formula": "BaNi9As5", "space_group": "P6_3/mmc", "property": "electric field gradients and quadrupole couplings", "method": {"name": "r²SCAN", "program": "our DFT code", "known_error": "In our tests on 74 crystals, 83 quadrupole couplings of various elements lay typically 10% from the measured ones, and within 25% four times in five, though small ones can be far off."}, "notes": ["The gradients are for atoms at rest. Vzz is the tensor's principal value of largest size. A coupling is the size of eQVzz/h, for the isotope's tabulated quadrupole moment Q (Stone, IAEA, INDC(NDS)-0833, 2021). A site's number counts its element's sites in the structure's order."], "caution": "Some of these results are doubtful; see the notes after them.", "values": {"sites": {"Ba": {"Vzz_1e21_V_per_m2": -0.97, "asymmetry": 0.0, "isotope": "137Ba", "quadrupole_coupling_size_MHz": 5.56, "highest_NQR_line_MHz": 2.78}, "Ni1": {"Vzz_1e21_V_per_m2": 1.99, "asymmetry": 0.43, "isotope": "61Ni", "quadrupole_coupling_size_MHz": 7.79, "highest_NQR_line_MHz": 4.01}, "Ni2": {"Vzz_1e21_V_per_m2": 1.3, "asymmetry": 0.56, "isotope": "61Ni", "quadrupole_coupling_size_MHz": 5.08, "highest_NQR_line_MHz": 2.67}, "As1": {"Vzz_1e21_V_per_m2": 2.67, "asymmetry": 0.0, "Vzz_axis": "along c", "isotope": "75As", "quadrupole_coupling_size_MHz": 20.1, "highest_NQR_line_MHz": 10.0}, "As2": {"Vzz_1e21_V_per_m2": 11.0, "asymmetry": 0.3, "Vzz_axis": "at right angles to c", "isotope": "75As", "quadrupole_coupling_size_MHz": 82.5, "highest_NQR_line_MHz": 41.9}}}, "structure": {"cell": {"a": 6.7, "c": 11.204}, "sites": [["Ba", "2a", 0, 0, 0], ["Ni", "6h", 0.2089, 0.4178, 0.25], ["Ni", "12k", 0.4645, 0.929, 0.6069], ["As", "4f", "1/3", "2/3", 0.0603], ["As", "6h", 0.8272, 0.6544, 0.25]], "relaxed_in": "r²SCAN", "starting_structure": "a calculated one from the Materials Project"}, "ground_state": {"method": "r²SCAN", "program": "our DFT code", "energy_above_hull_meV_per_atom": 0, "magnetic_order": "none"}, "notes_on_the_results": {"notes": ["By Löwdin's projections, As1's p orbital along the axis of Vzz holds 1.30 electrons, and the two across it 1.31 each on average; As2's p orbital along the axis of Vzz holds 1.15 electrons, and the two across it 1.32 each on average. These counts move charge from anions to cations, so they compare only between sites with like neighbours, and to about 0.03 electron. In our tests an imbalance of under 0.2 electron followed the gradient poorly.", "The gradient at Ni1 and Ni2 is less sure than the known error says. In our repeats of gradients over 0.3 × 10²¹ V/m² that passed our other checks, our DFT code's and VASP's sizes differed by over a quarter at 17 of 48 sites of Ni and 12 of 44 of Ir, against 4% of all others.", "At Ba, Ni1 and Ni2, a coarser mesh of k-points may change the gradient by up to a quarter, or by 0.04 × 10²¹ V/m² where it is small."]}, "run_times": {"this_property": ["Our DFT code, r²SCAN single point with electric field gradients, 2 runs (30 atoms): 32 s (144 k-points) and 42 s (320 k-points) on 16 vCPUs (AMD EPYC).", "Our DFT code, r²SCAN single point (30 atoms, 320 k-points): 51 s on 16 vCPUs (AMD EPYC).", "Together these used 33 vCPU-minutes."]}}